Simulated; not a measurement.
{"formula": "SrAu2GaAl", "space_group": "P4/nmm", "property": "relaxed structure and formation energy", "method": {"name": "r²SCAN", "program": "our DFT code", "known_error": "On alloys and other crystals with few anions or none in our tests, it missed measured formation enthalpies by 0.05 eV per atom and volumes by 1.5% on average. Its competing phases and elements may have used any of our builds. Put on one zero, their energies agreed within 0.13 meV per atom in nine of ten, but about one magnetic run in fifty ended in another state."}, "notes": ["A learned potential took the relaxation's first steps, and DFT finished it. No distortion of lower symmetry was looked for, except any that an order of spins or orbitals brings, so the crystal may be unstable against one.", "The values with spin–orbit coupling rest on a further run, with no atom moved. All the others leave it out. In our tests on six compounds, our DFT code and VASP differed by 0.01 eV per atom on average in the coupling's effect on the formation energy.", "The hull is built from a list of measured and predicted phases of these elements, in the same method. Most of those were relaxed by a learned potential and then loosely by DFT, which in a few left the potential's cell as it was.", "In our tests the cohesive energies of 22 transition metals missed by 0.4 eV per atom on average, and a compound carries its elements' errors in proportion.", "The states at the Fermi level are averaged over about 0.1 eV.", "A label such as Au1 counts that element's sites, in the structure's order.", "The formation energy is relative to fcc Sr (ferromagnetic in r²SCAN, unlike the real metal; the moments lower that metal by about 8 meV per Sr atom), fcc Au, α-Ga and fcc Al."], "values": {"formation_energy_eV_per_atom": -0.664, "energy_above_hull_meV_per_atom": 14, "cohesive_energy_eV_per_atom": 3.68, "band_gap_eV": 0.0, "states_at_fermi_level_per_eV_per_atom": 0.46, "unenhanced_sommerfeld_coefficient_mJ_per_K2_per_mol_of_atoms": 1.08, "density_g_per_cm3": 9.01, "volume_Å3_per_atom": 21.32, "magnetic_order": "none", "formation_energy_with_spin_orbit_eV_per_atom": -0.687, "band_gap_with_spin_orbit_eV": 0.0, "states_at_fermi_level_with_spin_orbit_per_eV_per_atom": 0.45, "dimensions_of_bonding": 3, "is_polar": false, "nearest_neighbours_Å": {"Au–Al": 2.56, "Au–Ga": 2.66, "Sr–Au": 3.4}, "neighbours": {"Sr": "8 Au (4 at 3.40 and 4 at 3.49 Å), 4 Ga at 3.42 Å and 4 Al at 3.48 Å", "Au1": "4 Al at 2.59 Å, 4 Au at 3.19 Å and 4 Sr at 3.49 Å [distorted cuboctahedron]", "Au2": "1 Al at 2.56 Å, 4 Ga at 2.66 Å and 4 Sr at 3.40 Å", "Ga": "4 Au at 2.66 Å, 4 Ga at 3.19 Å and 4 Sr at 3.42 Å [distorted cuboctahedron]", "Al": "5 Au (1 at 2.56 and 4 at 2.59 Å) and 4 Sr at 3.48 Å"}, "lowest_mixture_of_other_formulas": [{"formula": "SrAu3Al2", "space_group": "Pnma", "share_of_atoms": 0.4, "formation_energy_eV_per_atom": -0.698, "structure_is_from": "the Materials Project"}, {"formula": "SrAuGa3", "space_group": "Cmcm", "share_of_atoms": 0.333, "formation_energy_eV_per_atom": -0.593, "structure_is_by_analogy": true}, {"formula": "SrAu2Al", "space_group": "Pnma", "share_of_atoms": 0.267, "formation_energy_eV_per_atom": -0.754, "structure_is_by_analogy": true}], "energy_above_that_mixture_meV_per_atom": 14}, "structure": {"origin_choice": 2, "cell": {"a": 4.51, "c": 10.482}, "sites": [["Sr", "2c", 0.25, 0.25, 0.2541], ["Au", "2a", 0.75, 0.25, 0], ["Au", "2c", 0.25, 0.25, 0.6338], ["Ga", "2b", 0.75, 0.25, 0.5], ["Al", "2c", 0.25, 0.25, 0.8779]], "relaxed_in": "r²SCAN", "before_relaxation": {"source": "a calculated one from the Open Quantum Materials Database", "space_group": "P4/nmm", "origin_choice": 2, "cell": {"a": 4.564, "c": 10.543}, "sites": [["Sr", "2c", 0.25, 0.25, 0.2519], ["Au", "2a", 0.75, 0.25, 0], ["Au", "2c", 0.25, 0.25, 0.6355], ["Ga", "2b", 0.75, 0.25, 0.5], ["Al", "2c", 0.25, 0.25, 0.8772]]}}, "notes_on_the_results": {"notes": ["Another structure of this formula, one from OQMD in space group P4/nmm too but with its atoms arranged differently, lies 11 meV per atom below the crystal. That structure has a formation energy of −0.676 eV per atom and 21.2 Å³ per atom, and is listed with 10 atoms in its primitive cell. On its own mesh of k-points, that structure's gap is zero in r²SCAN.", "No lower state came from starting with parallel spins."]}, "run_times": {"relaxation_and_ground_state": ["The learned potential PET-MAD, first guess at the structure, which DFT may not use (10 atoms): 14 s on 4 vCPUs (AMD EPYC).", "Our DFT code, r²SCAN single point, 5 runs (10 atoms): from 10 s (144 k-points, light settings) to 21 s (432 k-points) on 4 vCPUs (AMD EPYC), summing to 79 s.", "Our DFT code, r²SCAN relaxation, 2 runs (10 atoms): 11 s (192 k-points, 6 steps) and 12 s (432 k-points, 5 steps) on 16 vCPUs (AMD EPYC).", "Our DFT code, r²SCAN single point with band energies (10 atoms, 216 k-points, bands at 121 k-points): 14 s on 16 vCPUs (AMD EPYC).", "Our DFT code, r²SCAN single point with density of states (10 atoms, 147 k-points, 1,176-point k-mesh for the density of states): 10 s on 16 vCPUs (AMD EPYC).", "Our DFT code, r²SCAN+SOC single point with density of states (10 atoms, 147 k-points, 1,176-point k-mesh for the density of states): 29 s on 16 vCPUs (AMD EPYC).", "Together these used 26 vCPU-minutes."]}}